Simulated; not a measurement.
{"formula": "CdIn2Te4", "space_group": "I-4", "property": "relaxed structure and ground state", "method": {"name": "PBE0", "program": "dft", "in_general": "The crystal is relaxed with density functional theory in a plane-wave PAW code, using PBE0, a hybrid functional with a quarter of exact exchange, with spin. DFT starts from a learned potential's guess (PET-MAD or PET-OMat) where that lies near the starting structure, and from the starting structure too where the guess goes far. A few collinear magnetic orders are tried wherever a moment survives, and the relaxation keeps the starting symmetry unless such an order lowers it. All this is at 0 K, for perfectly ordered crystals, without zero-point energy, spin–orbit coupling, a Hubbard U or long-range dispersion forces. Here r²SCAN relaxes each crystal first and searches its magnetic orders. PBE0 then relaxes it again on a coarser k-mesh, and its energy is corrected to the usual mesh by the change that r²SCAN shows between the two. In HSE06, where we tested it, that leaves an error of about 2 meV per atom in an insulator, and up to 20 in a metal. Where both functionals give a crystal no moments and a gap of over 0.15 eV, and r²SCAN shows that the coarser mesh displaces its structure, that is corrected in the same way.", "caveats": ["Spin–orbit coupling, which is left out, may narrow this gap. In our tests on 257 tellurides, pooled over methods from PBE and r²SCAN to hybrids and G₀W₀, it took 0.2 eV off the gap in the median, and up to 0.6."]}, "values": {"volume_Å3_per_atom": 36.3, "density_g_per_cm3": 5.57, "formation_energy_eV_per_atom": -0.525, "band_gap_eV": 2.29, "least_direct_gap_eV": 2.29, "magnetic_order": "none"}, "structure": {"cell": {"a": 6.367, "c": 12.536}, "sites": [["Cd", "2a", 0, 0, 0], ["In", "2b", 0, 0, 0.5], ["In", "2c", 0, 0.5, 0.25], ["Te", "8g", 0.2282, 0.2656, 0.6359]], "relaxed_in": "PBE0", "starting_structure": "a measured one from the Crystallography Open Database", "before_relaxation": {"space_group": "I-4", "cell": {"a": 6.205, "c": 12.401}, "sites": [["Cd", "2a", 0, 0, 0], ["In", "2b", 0, 0, 0.5], ["In", "2c", 0, 0.5, 0.25], ["Te", "8g", 0.24, 0.26, 0.63]]}}, "measured": ["Measured at an unlisted temperature: a = 6.205 Å and c = 12.401 Å (Hahn et al., Zeitschrift für anorganische und allgemeine Chemie 279, 241, 1955; COD 1537379). The relaxed volume is 6.4% larger. In the measured cell, the relaxed fractional coordinates put every atom within 0.11 Å of its measured place."], "notes_on_the_results": {"notes": ["Relaxed CdIn₂Te₄: space group I-4, 7 atoms in the primitive cell, 36.30 Å³ per atom, 5.57 g/cm³", "Neighbours: Cd has 4 Te at 2.85 Å [CdTe₄ tetrahedron]. In1 has 4 Te at 2.81 Å [InTe₄ tetrahedron, angles 105 to 112°]. In2 has 4 Te at 2.81 Å [InTe₄ tetrahedron, angles 105 to 119°]. Te has 2 In at 2.81 Å and 1 Cd at 2.85 Å.", "Formation energy: −0.525 eV per atom, from hcp Cd (space group P6_3/mmc), tetragonal In (space group I4/mmm) and trigonal Te (space group P3_121).", "Magnetism: no moments.", "r²SCAN had relaxed the crystal to 36.36 Å³ per atom.", "Band gap (PBE0): 2.29 eV, direct, at Γ. Spin–orbit coupling, which is left out, may narrow this gap. In our tests on 257 tellurides, pooled over methods from PBE and r²SCAN to hybrids and G₀W₀, it took 0.2 eV off the gap in the median, and up to 0.6. On this structure r²SCAN's gap is 1.39 eV, and direct."]}, "run_times": {"this_calculation": ["r²SCAN single point, 3 runs (7 atoms): from 8 s (3×3×3 k-mesh) to 22 s (6×6×6 k-mesh) on 4 vCPUs (Intel Xeon), summing to 41 s.", "r²SCAN relaxation (7 atoms, 36 k-points, 5 steps): 10 s on 4 vCPUs (AMD EPYC 9R45).", "r²SCAN relaxation (7 atoms, 144 k-points, 5 steps): 10 s on 16 vCPUs (AMD EPYC).", "PBE0 relaxation (7 atoms, 3×3×3 k-mesh, 5 steps): 29 s on 16 vCPUs (AMD EPYC).", "r²SCAN single point with band energies, 2 runs (7 atoms, 36 k-points): 11 s (bands at 13 k-points) and 21 s (bands at 49 k-points) on 4 vCPUs (Intel Xeon).", "PBE0 single point with band energies (7 atoms, 75 k-points, bands at 4 k-points): 2.7 min on 16 vCPUs (Intel Xeon).", "Together these used 59 vCPU-minutes."]}}